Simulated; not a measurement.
{"formula": "SrZrV2O8", "space_group": "P-3m1", "property": "effective masses", "method": {"name": "r²SCAN without spin–orbit coupling or phonons, as the bare bands' conductivity masses, averaged over each edge's carriers at 300 K", "program": "The DFT code and BoltzTraP2 26.3.1", "known_error": "In our tests against HSE06 with spin–orbit coupling, r²SCAN's mean masses were 8% off for the electrons of 12 semiconductors and 13% off for the holes of nine, which were mostly too light."}, "notes": ["A carrier's mass is the harmonic mean over directions.", "The distance to the next band is the least at one k-point, among the states within 0.1 eV of the edge.", "Values are capped at 50 mₑ. A heavier mass is only rough, and the interpolation's noise can make it far too light.", "The remaining notes are on the crystal's structure and ground state.", "In our tests on thirteen oxides of pentavalent V, the gap in r²SCAN was from 13% narrower than the measured one to 30% wider, and more often wider."], "structure": {"cell": {"a": 5.61, "c": 6.902}, "sites": [["Sr", "1a", 0, 0, 0], ["Zr", "1b", 0, 0, 0.5], ["V", "2d", "1/3", "2/3", 0.2285], ["O", "2d", "1/3", "2/3", 0.9921], ["O", "6i", 0.1637, 0.8363, 0.3062]], "relaxed_in": "r²SCAN", "starting_structure": "a calculated one from the Alexandria database"}, "values": {"electron_mass_mₑ": 1.4, "electron_masses_by_direction_mₑ": {"in the ab plane": 1.1, "along c": 4.0}, "electron_density_of_states_mass_mₑ": 2.4, "effective_density_of_conduction_states_at_300_K_per_cm3": 9.3e+19, "conduction_bottom_at": "Γ", "distance_to_the_next_conduction_band_eV": 0.0, "hole_mass_mₑ": 2.2, "hole_masses_by_direction_mₑ": {"in the ab plane": 1.4, "along c": "over 50"}, "hole_density_of_states_mass_mₑ": 3.8, "effective_density_of_valence_states_at_300_K_per_cm3": 1.9e+20, "valence_top_at": "Γ", "distance_to_the_next_valence_band_eV": 0.12}, "ground_state": {"method": "r²SCAN", "program": "dft", "energy_above_hull_meV_per_atom": 18, "magnetic_order": "none"}, "notes_on_the_results": {"notes": ["Two bands meet at the conduction bottom, to within 5 meV.", "Holes, whose edge lies at Γ: 1.44 mₑ in the ab plane and 210 along c, with a harmonic mean of 2.16. Their density-of-states mass, with all bands and valleys, is 3.81 mₑ. At the edge's own wavevector, the next band lies 0.24 eV lower. Among the states within 0.1 eV of the edge, that vertical distance falls to about 0.12 eV."]}, "run_times": {"this_property": ["r²SCAN single point with band energies (12 atoms, 4×4×4 k-mesh, bands at 38 k-points): 11 s on 4 vCPUs (AMD EPYC).", "r²SCAN single point with band energies, 4 runs (12 atoms, 4×4×4 k-mesh): from 6 s (bands at 197 k-points) to 11 s (bands at 320 k-points) on 16 vCPUs (AMD EPYC), summing to 36 s.", "BoltzTraP2, band interpolation and Boltzmann transport (12 atoms, 6 bands, 413 irreducible k-points): 6 s on 4 vCPUs (AMD EPYC).", "Together these used 11 vCPU-minutes."]}}